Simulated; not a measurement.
{"material": "amorphous Nb₀.₆Al₀.₄O₂.₁ on GaN", "family": "amorphous insulators on GaN and silicon carbide", "design": {"channel": "GaN", "host": "Nb", "guest": "Al", "share": 0.4, "nitrogen": 0}, "what": "one cell of amorphous Nb₀.₆Al₀.₄O₂.₁", "formula": "Al14Nb20O71", "method": "Quenched from the melt with the learned potential PET-MAD, which also gave the vibrations, and relaxed with its cell in r²SCAN (our DFT code). The gap with vibrations is from one snapshot, so its difference from the gap at rest is noisy. A gap is at Γ. It passes over one filled level for every 20 anions, and up to as many empty ones that are spread over fewer than ten atoms. The number of empty levels that are passed over is 1 in r²SCAN, 1 in HSE06, and in dielectric-dependent PBE0 1 at rest and 3 in the snapshot. So those four gaps may not all end on the same level. With 1 empty level passed over in each, and the same filled ones, the gaps would be 3.81, 4.87, 6.25 and 5.87 eV. Our DFT code is version 0.2.0, and VASP is version 6.6.1, in our patched build r10. PET-MAD gives forces in two ways, as the gradient of its energy and by a quicker direct prediction, which needn't agree with it. This cell was quenched with the gradient, and the glasses in the method's own check against measurements with the direct forces. The optical permittivity is from r²SCAN in VASP.", "check_against_measurements": {"summary": "Barriers for holes were compared with 18 photoemission values from three groups, mostly of simple oxides on GaN. A change of insulator within one group's values was 0.63 eV off, against 1.03 eV for predicting no change, but among the metal oxides alone it was hardly better than predicting no change. Barriers for electrons failed the same check (1.6 eV off, no better than no change), and oxynitrides, the interface's own dipole and the other properties are unchecked.", "properties": {"barrier for holes": {"bar": "missed, with an error in a change of 0.63 eV, where 0.5 was allowed and predicting no change gives 1.03", "least_change_taken_as_resolved": "0.65 eV"}}, "failed": {"barrier for electrons": "an error in a change of 1.63 eV, against a bar of 0.50 and 1.60 for predicting no change"}}, "known_limit": "Against 12 measured cases on GaN and SiC, ten of this method's conduction edges were within about 0.8 eV, as often high as low. MgO's was about 3 eV too low, and that of an oxide of Al and Ti 1.5 eV too high. So a change in the barrier for electrons between insulators was no better than predicting none.", "caveats": ["By our own rule, a cell is partly crystallised if its cations' strongest Bragg peak is over half a perfect crystal's. Glassy ones have 0.15 to 0.4 of it, and some lie between.", "The hybrid's gaps of these glasses can miss those of real films by about 2 eV either way. Silica's is 9.9 eV against a measured 8.9 (Afanas'ev and Stesmans, 2000), and MgO's barriers on GaN are 2.3 eV for holes and 0.1 for electrons, against a measured 1.2 and 2.8 (Supardan and colleagues, 2019)."], "quench_ps": 14.1, "partly_crystallised": false, "density_g_cm3": 3.327, "optical_permittivity_zz": 3.163, "gap_ev": {"r2scan": 3.805, "hse06": 4.867, "dielectric_dependent_pbe0": 6.25, "dielectric_dependent_pbe0_with_vibrations": 5.997}, "cations": {"Al": {"anions_around": 4.214, "median_bond_angstrom": 1.773}, "Nb": {"anions_around": 5.2, "median_bond_angstrom": 1.932}}, "largest_force_left_ev_angstrom": 0.036, "structure_from_learned_potential": {"lattice_angstrom": [[12.054, 0.0, 0.0], [0.0, 12.054, 0.0], [0.0, 0.0, 12.054]], "sites_fractional": [["Nb", 0.1732, 0.2579, 0.0871], ["O", 0.2335, 0.2023, 0.2291], ["Nb", 0.6027, 0.6284, 0.0737], ["Nb", 0.1701, 0.8414, 0.7563], ["Al", 0.7908, 0.9997, 0.267], ["O", 0.8473, 0.0486, 0.6326], ["O", 0.4571, 0.1683, 0.1927], ["Nb", 0.9072, 0.3021, 0.9379], ["O", 0.8643, 0.9494, 0.8364], ["O", 0.9665, 0.5464, 0.6387], ["Nb", 0.9878, 0.964, 0.1351], ["O", 0.2591, 0.786, 0.0746], ["O", 0.4435, 0.5699, 0.4084], ["O", 0.3016, 0.6228, 0.2167], ["O", 0.9065, 0.5949, 0.0886], ["O", 0.8737, 0.0797, 0.1705], ["O", 0.2191, 0.1844, 0.9732], ["Al", 0.5252, 0.0411, 0.8641], ["O", 0.3078, 0.7843, 0.7879], ["O", 0.3536, 0.7651, 0.5076], ["O", 0.4137, 0.2197, 0.4057], ["Nb", 0.3563, 0.483, 0.7494], ["O", 0.4945, 0.1996, 0.6284], ["Al", 0.9849, 0.0338, 0.8561], ["Al", 0.1301, 0.7592, 0.0193], ["O", 0.6462, 0.0679, 0.7858], ["Nb", 0.3626, 0.7827, 0.1885], ["O", 0.0852, 0.0006, 0.7489], ["O", 0.1479, 0.451, 0.4951], ["O", 0.6485, 0.177, 0.4354], ["O", 0.8299, 0.7382, 0.6653], ["O", 0.0913, 0.0132, 0.2313], ["O", 0.8126, 0.3915, 0.8563], ["O", 0.8187, 0.2699, 0.0543], ["Al", 0.1411, 0.0557, 0.6222], ["O", 0.6813, 0.5598, 0.9608], ["O", 0.6183, 0.6382, 0.539], ["Nb", 0.1214, 0.1378, 0.3564], ["Al", 0.1582, 0.4822, 0.9526], ["O", 0.1894, 0.2452, 0.4368], ["O", 0.0221, 0.0136, 0.9968], ["O", 0.6509, 0.0145, 0.234], ["Al", 0.8952, 0.227, 0.1812], ["Al", 0.6307, 0.4972, 0.5928], ["O", 0.8891, 0.6114, 0.8466], ["Nb", 0.3221, 0.9143, 0.4668], ["O", 0.231, 0.1692, 0.6471], ["O", 0.016, 0.4331, 0.9422], ["Al", 0.7602, 0.5268, 0.8415], ["O", 0.896, 0.4273, 0.4285], ["O", 0.4909, 0.4929, 0.6318], ["O", 0.9037, 0.6701, 0.3135], ["O", 0.84, 0.0132, 0.3968], ["Nb", 0.0072, 0.437, 0.5421], ["Nb", 0.874, 0.7155, 0.1831], ["O", 0.3124, 0.8446, 0.3188], ["O", 0.3049, 0.3584, 0.6396], ["O", 0.1059, 0.6205, 0.9751], ["O", 0.0497, 0.3118, 0.6208], ["O", 0.7052, 0.5462, 0.7091], ["Nb", 0.4318, 0.6352, 0.5557], ["O", 0.12, 0.8423, 0.8999], ["O", 0.4946, 0.7323, 0.6728], ["O", 0.8533, 0.8821, 0.2008], ["Nb", 0.4721, 0.7519, 0.8359], ["Al", 0.9655, 0.5712, 0.9634], ["O", 0.3744, 0.3931, 0.257], ["O", 0.0189, 0.8004, 0.1089], ["O", 0.4942, 0.6997, 0.2104], ["O", 0.5405, 0.5073, 0.1497], ["O", 0.8601, 0.2245, 0.5074], ["Nb", 0.7819, 0.3179, 0.4201], ["O", 0.6722, 0.4006, 0.497], ["Al", 0.9425, 0.664, 0.7153], ["Al", 0.3675, 0.251, 0.2718], ["O", 0.0487, 0.0793, 0.5058], ["Al", 0.8985, 0.0848, 0.5018], ["O", 0.5674, 0.0698, 0.9996], ["Nb", 0.4213, 0.5396, 0.2578], ["O", 0.6712, 0.8814, 0.6409], ["O", 0.6376, 0.7347, 0.8165], ["O", 0.427, 0.5888, 0.8351], ["Nb", 0.7574, 0.9795, 0.7291], ["O", 0.4167, 0.3406, 0.8117], ["O", 0.4398, 0.9202, 0.1448], ["Nb", 0.3715, 0.2238, 0.7226], ["O", 0.4592, 0.9897, 0.4804], ["O", 0.4881, 0.9021, 0.8548], ["O", 0.7905, 0.2826, 0.2716], ["O", 0.2353, 0.0244, 0.404], ["O", 0.0701, 0.7379, 0.7077], ["O", 0.9444, 0.1757, 0.8577], ["O", 0.225, 0.9308, 0.6046], ["Al", 0.1897, 0.3116, 0.5671], ["O", 0.224, 0.4759, 0.8275], ["O", 0.4055, 0.1092, 0.818], ["Nb", 0.6752, 0.7239, 0.6655], ["O", 0.2141, 0.405, 0.0595], ["O", 0.5018, 0.7185, 0.9927], ["O", 0.308, 0.5874, 0.6318], ["Nb", 0.5307, 0.0441, 0.1439], ["O", 0.0009, 0.2094, 0.2971], ["O", 0.0159, 0.2565, 0.085], ["Nb", 0.5145, 0.1428, 0.4843], ["O", 0.7147, 0.7021, 0.1511]]}, "structure_after_r2scan": {"lattice_angstrom": [[11.756, -0.241, 0.275], [-0.241, 12.247, -0.025], [0.275, -0.025, 11.7]], "sites_fractional": [["Nb", 0.1987, 0.3029, 0.1003], ["O", 0.2273, 0.1811, 0.2163], ["Nb", 0.5802, 0.6173, 0.0705], ["Nb", 0.1819, 0.8462, 0.7574], ["Al", 0.78, 0.9983, 0.2787], ["O", 0.8402, 0.0752, 0.6505], ["O", 0.442, 0.1428, 0.2765], ["Nb", 0.92, 0.306, 0.9256], ["O", 0.8633, 0.9599, 0.8457], ["O", 0.9995, 0.5468, 0.6321], ["Nb", 0.9746, 0.9614, 0.13], ["O", 0.2398, 0.7733, 0.1036], ["O", 0.4462, 0.5391, 0.395], ["O", 0.2529, 0.6004, 0.2692], ["O", 0.8929, 0.5994, 0.0893], ["O", 0.8682, 0.0779, 0.1752], ["O", 0.2535, 0.2502, 0.9744], ["Al", 0.5016, 0.0366, 0.8917], ["O", 0.3137, 0.7759, 0.7771], ["O", 0.4083, 0.7684, 0.4559], ["O", 0.4321, 0.284, 0.4225], ["Nb", 0.3727, 0.4791, 0.7375], ["O", 0.5028, 0.1872, 0.6179], ["Al", 0.9909, 0.0441, 0.8512], ["Al", 0.1235, 0.7657, 0.019], ["O", 0.6387, 0.0695, 0.8293], ["Nb", 0.3071, 0.7487, 0.2378], ["O", 0.0922, 0.9993, 0.7446], ["O", 0.1845, 0.4375, 0.4758], ["O", 0.6595, 0.1959, 0.4115], ["O", 0.8483, 0.7319, 0.6447], ["O", 0.0797, 0.9937, 0.2363], ["O", 0.8154, 0.3894, 0.8522], ["O", 0.8313, 0.2487, 0.0396], ["Al", 0.1523, 0.0506, 0.613], ["O", 0.6699, 0.5537, 0.9566], ["O", 0.6373, 0.6442, 0.5221], ["Nb", 0.121, 0.1186, 0.3393], ["Al", 0.1618, 0.5017, 0.9438], ["O", 0.2161, 0.2308, 0.4189], ["O", 0.0235, 0.0246, 0.9957], ["O", 0.6368, 0.0032, 0.2452], ["Al", 0.9087, 0.224, 0.1711], ["Al", 0.6463, 0.5067, 0.5769], ["O", 0.8876, 0.6092, 0.8403], ["Nb", 0.3277, 0.9115, 0.4512], ["O", 0.245, 0.1639, 0.6352], ["O", 0.0179, 0.4443, 0.9399], ["Al", 0.7583, 0.5202, 0.8357], ["O", 0.9309, 0.4259, 0.4168], ["O", 0.5023, 0.4976, 0.616], ["O", 0.8778, 0.6762, 0.3199], ["O", 0.8325, 0.0127, 0.4098], ["Nb", 0.039, 0.4364, 0.5315], ["Nb", 0.8495, 0.7159, 0.1855], ["O", 0.2273, 0.8117, 0.3616], ["O", 0.3155, 0.3517, 0.6386], ["O", 0.1021, 0.6345, 0.9613], ["O", 0.0639, 0.3087, 0.6087], ["O", 0.7131, 0.5498, 0.7003], ["Nb", 0.4488, 0.641, 0.5349], ["O", 0.1454, 0.8616, 0.9106], ["O", 0.5064, 0.7361, 0.66], ["O", 0.8331, 0.8815, 0.2023], ["Nb", 0.4773, 0.7507, 0.8291], ["Al", 0.9605, 0.5756, 0.9611], ["O", 0.3246, 0.3679, 0.2317], ["O", 0.9981, 0.8034, 0.0976], ["O", 0.4461, 0.6733, 0.2061], ["O", 0.5047, 0.492, 0.1378], ["O", 0.8655, 0.2296, 0.5018], ["Nb", 0.8012, 0.3248, 0.4082], ["O", 0.6943, 0.4133, 0.4806], ["Al", 0.9523, 0.6583, 0.7065], ["Al", 0.3344, 0.2473, 0.3128], ["O", 0.0521, 0.0765, 0.5046], ["Al", 0.8967, 0.0924, 0.5094], ["O", 0.4932, 0.0402, 0.0437], ["Nb", 0.3861, 0.5173, 0.2565], ["O", 0.6904, 0.8877, 0.6479], ["O", 0.6468, 0.7357, 0.8108], ["O", 0.4339, 0.5903, 0.8283], ["Nb", 0.7499, 0.9937, 0.7485], ["O", 0.4404, 0.3474, 0.7995], ["O", 0.4041, 0.8967, 0.2488], ["Nb", 0.3851, 0.2228, 0.7212], ["O", 0.4609, 0.008, 0.4582], ["O", 0.4838, 0.8995, 0.8546], ["O", 0.8113, 0.3014, 0.2534], ["O", 0.2461, 0.0194, 0.3904], ["O", 0.0736, 0.746, 0.7187], ["O", 0.9691, 0.1859, 0.8423], ["O", 0.2397, 0.9282, 0.5991], ["Al", 0.2089, 0.2969, 0.5549], ["O", 0.2306, 0.4777, 0.8155], ["O", 0.3985, 0.1126, 0.8273], ["Nb", 0.6912, 0.73, 0.6549], ["O", 0.2158, 0.455, 0.0675], ["O", 0.5003, 0.7189, 0.9901], ["O", 0.3225, 0.5939, 0.617], ["Nb", 0.4927, 0.018, 0.1982], ["O", 0.0019, 0.1953, 0.2971], ["O", 0.036, 0.2746, 0.0869], ["Nb", 0.5148, 0.1648, 0.4531], ["O", 0.6871, 0.6878, 0.161]]}, "run_times": ["r²SCAN and HSE06 on the channel's crystal in our DFT code (4 atoms): 11 s on 16 vCPUs (Intel Xeon).", "melt and quench of the insulator on the channel with PET-MAD, 10 runs (289 atoms): 670 to 1,972 s each on 16 vCPUs (AMD EPYC, Intel Xeon).", "r²SCAN relaxation of the stack in our DFT code, 10 runs (379 atoms): 391 to 1,226 s each on 16 vCPUs (AMD EPYC, Intel Xeon).", "melt, quench and vibrations of the glass with PET-MAD, on its energy's gradient, 6 runs (105 atoms): 3,026 to 4,786 s each on 4 vCPUs (AMD EPYC).", "r²SCAN relaxation of the glass in our DFT code, 6 runs (105 atoms): 256 to 682 s each on 16 vCPUs (AMD EPYC, Intel Xeon).", "levels of the glass in our DFT code, once with HSE06 and twice with dielectric-dependent PBE0, 6 runs (105 atoms): 210 to 776 s each on 16 vCPUs (AMD EPYC, Intel Xeon)."]}